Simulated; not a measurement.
{"formula": "SrMg2", "space_group": "Fd-3m", "property": "electric field gradients and quadrupole couplings", "method": {"name": "r²SCAN", "program": "dft", "known_error": "In our tests on 74 crystals, 83 quadrupole couplings of various elements lay typically 10% from the measured ones, and within 25% four times in five, though small ones can be far off."}, "notes": ["The gradients are for atoms at rest. Vzz is the tensor's principal value of largest size. A coupling is the size of eQVzz/h, for the isotope's tabulated quadrupole moment Q (Stone, IAEA, INDC(NDS)-0833, 2021)."], "caution": "Some of these results are doubtful; see the notes after them.", "values": {"sites": {"Sr": {"Vzz_1e21_V_per_m2": 0.0}, "Mg": {"Vzz_1e21_V_per_m2": 0.01}}}, "structure": {"origin_choice": 2, "cell": {"a": 9.107}, "sites": [["Sr", "8a", 0.125, 0.125, 0.125], ["Mg", "16d", 0.5, 0.5, 0.5]], "relaxed_in": "r²SCAN", "starting_structure": "a calculated one from the Open Quantum Materials Database"}, "ground_state": {"method": "r²SCAN", "program": "dft", "energy_above_hull_meV_per_atom": 0, "magnetic_order": "none"}, "notes_on_the_results": {"notes": ["At Mg, a coarser mesh of k-points changes the gradient by 214%.", "Among the atoms of Mg, Vzz lies along 4 different directions.", "At Mg the asymmetry comes out as 0.00, with Vzz along ⟨111⟩, and 25Mg's coupling and highest NQR line as 0.032 and 0.01 MHz. Only Vzz is given as a value, and it shows only that the gradient is near zero, since in a metal so small a one may be mostly the k-mesh's noise."]}, "run_times": {"this_property": ["r²SCAN single point with electric field gradients, 2 runs (6 atoms): 5 s (1,024 k-points) and 7 s (13×13×13 k-mesh) on 4 vCPUs (AMD EPYC)."]}}